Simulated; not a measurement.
{"material": "amorphous SiO₂/largely crystalline HfO₂ with an oxide layer of 75% P and 25% Li", "family": "dipole layers between amorphous silica and largely crystalline hafnia", "design": {"dopant": "Li", "codopant": "P", "share": 75}, "added_cations_1e14_per_cm2": {"Li": 1.81, "P": 5.44}, "method": "Learned potentials made this structure. NEP89 quenched the two films, and PET-MAD relaxed them, and then, with every mass set to 25 u, melted the middle of the stack at 5000 K, held it at 3200 K for 4.5 ps, cooled it to 1400 K in 9 ps and then to 100 K, and relaxed it. r²SCAN at 500 eV (PAW, Γ point, dipole correction) then relaxed it for up to 12 steps, towards 0.12 eV/Å. Atoms tagged 0 stayed where the potentials put them, and those tagged 2 moved as one body. The undoped stacks' and crystalline oxides' values were calculated beforehand in the DFT code, with the same PAW files. A threshold shift is the vacuum step of a blank, which is the same stack with a layer of HfO₂, less this stack's. In trials with P alone, no chain of bonds joined the silica to the hafnia in 3 of 16 cells. The shift of such a cell is that of two separate faces with the oxide between them, and not of a bonded gate stack.", "check_against_measurements": "This method missed its check: for six elements, differences between mean shifts were 0.32 V off, where 0.25 was allowed and predicting no change gives 0.44. That supports a large change's direction, and not its size. The other quantities are unchecked. No measured shift was compared for Li. No measured shift was compared for P.", "limits": "There is no silicon channel, gate metal or fixed charge, and the layer was put at the interface by hand. The potentials have no explicit long-range electrostatics. PET-MAD's energies favour large dipoles more than r²SCAN's do, so it probably exaggerates differences between layers. The slab's free faces can set its gap. The melt's height is fixed by an assumed volume for each oxide, which the added thickness mostly repeats.", "note": "This is one small glass. Its step scatters from glass to glass by 0.6 to 1.2 V, depending on the layer, so only the mean of many is a prediction. A state's shares are as the DFT code divides it among the atoms, and another division would give other shares.", "zero_of_the_shifts": "The blank only adds HfO₂ to HfO₂, which should shift nothing, yet its vacuum step lies 0.26 ± 0.05 V from that of the stack with no layer, for an unknown cause. So the zero of these shifts is unsure by about that much, and those from the blank were mostly more negative than the measured ones.", "threshold_shift_of_all_cells_V": {"mean": -0.681, "standard_error": 0.123, "cells": 127, "mean_from_the_stack_with_no_layer": -0.417}, "r2SCAN": {"vacuum_step_hafnia_less_silica_eV": 1.583, "slab_gap_eV": 1.424, "highest_filled_state_shares": {"O": 0.95, "Si": 0.0, "Hf": 0.02, "P": 0.03, "Li": 0.0}, "lowest_empty_state_shares": {"O": 0.5, "Si": 0.5, "Hf": 0.0, "P": 0.0, "Li": 0.0}, "threshold_shift_V": -3.206, "largest_force_left_eV_per_angstrom": 0.091, "dopants": {"Li": {"effective_coordination_number": 3.23, "oxygen_bond_angstrom": 1.954, "share_of_its_oxygens_on_Si": 0.0, "share_of_its_oxygens_on_Hf": 0.57}, "P": {"effective_coordination_number": 3.82, "oxygen_bond_angstrom": 1.539, "share_of_its_oxygens_on_Si": 0.05, "share_of_its_oxygens_on_Hf": 0.5}}, "Si_O_Si_bridges": 47, "oxygens_on_one_Si": 1, "O_O_bonds": 0}, "structure_from_the_learned_potentials": {"cell_angstrom": [10.5, 10.5, 30.0], "elements": "O Si O Si O O O Si Si Si Si O O O O O O O Si O O O O O O O O Si Si O O O Si Si Si Si O O O O O Si O Si Si O O Si O O O Si Si Si O O Si O O O O O O O O O O Si Si O O Si O O O O Hf O Hf O Hf O O O O O O O Hf O O O O Hf O Hf Hf Hf Hf Hf O O O O O O O O Hf Hf O O O O O O O O Hf Hf O O Hf O Hf O O Hf O Hf O Hf O O Hf O Hf O Hf Hf O Hf O O O O O P O O Li O O O O P O P O O P O Li O P P O O", "tags": "111000110111011110001100110111010010110011110001111000000001000001000001122112111111121221121221221122221211112111222112122222222112112122121122111111111111111111111111", "positions_angstrom": [[8.411, 5.837, 12.272], [3.735, 2.59, 13.32], [8.822, 1.117, 10.122], [8.991, 2.382, 6.581], [5.299, 9.043, 7.48], [9.316, 6.219, 5.495], [2.544, 1.437, 13.429], [9.088, 0.983, 11.733], [4.609, 7.704, 8.063], [2.168, 4.837, 11.631], [6.469, 2.46, 11.895], [0.084, 1.596, 12.052], [9.418, 9.768, 7.842], [2.051, 6.313, 17.035], [7.193, 5.263, 10.008], [2.982, 6.259, 11.46], [4.402, 5.165, 9.664], [3.86, 3.095, 8.368], [1.38, 1.75, 6.94], [6.755, 5.609, 5.487], [3.041, 3.817, 12.516], [4.532, 7.718, 9.691], [10.026, 8.776, 5.494], [5.055, 3.831, 6.228], [6.585, 4.01, 12.297], [6.523, 2.335, 10.251], [8.08, 2.36, 7.935], [4.414, 6.432, 10.703], [9.914, 6.023, 11.648], [10.388, 7.49, 12.155], [10.437, 7.407, 7.692], [7.783, 1.645, 12.447], [5.292, 5.45, 6.161], [2.692, 6.386, 6.512], [2.894, 1.235, 9.463], [8.342, 5.941, 9.121], [5.684, 6.395, 11.715], [9.72, 5.811, 10.024], [0.071, 2.704, 6.853], [8.96, 0.892, 5.876], [2.086, 4.15, 10.09], [1.553, 0.914, 12.258], [0.633, 5.043, 12.082], [10.472, 8.986, 11.612], [9.948, 10.167, 6.344], [8.339, 5.241, 7.68], [8.464, 3.611, 5.662], [7.537, 1.543, 9.234], [9.201, 9.897, 12.079], [1.305, 9.809, 12.111], [5.02, 1.982, 12.469], [4.161, 2.634, 6.846], [5.199, 0.071, 7.995], [8.218, 5.172, 6.061], [0.951, 0.298, 6.342], [2.693, 2.35, 6.174], [10.4, 7.28, 6.062], [2.547, 5.174, 7.605], [3.906, 0.121, 8.973], [10.448, 8.842, 9.987], [8.208, 7.57, 8.961], [5.4, 6.366, 7.528], [3.919, 6.022, 5.478], [6.625, 0.3, 8.702], [1.715, 1.569, 8.503], [2.546, 1.317, 10.962], [4.995, 1.237, 6.869], [9.597, 8.398, 8.692], [3.162, 4.442, 8.933], [3.12, 7.67, 7.406], [1.366, 6.71, 5.66], [6.982, 5.406, 11.62], [10.092, 0.716, 18.67], [1.717, 9.736, 24.518], [1.718, 6.238, 24.522], [2.679, 6.486, 20.201], [3.906, 4.55, 20.375], [1.715, 2.735, 24.519], [6.474, 9.728, 19.06], [10.473, 6.294, 20.858], [3.777, 1.014, 20.418], [2.543, 4.449, 18.854], [2.264, 1.028, 18.936], [5.194, 6.228, 20.925], [5.078, 1.023, 18.927], [4.122, 4.488, 22.509], [3.105, 8.783, 18.284], [9.371, 4.493, 22.508], [2.868, 7.986, 24.094], [5.27, 9.771, 20.804], [0.013, 9.779, 20.791], [9.375, 7.985, 22.509], [5.362, 7.844, 19.079], [2.864, 0.986, 24.091], [6.642, 0.988, 22.705], [1.155, 6.098, 18.86], [0.282, 9.736, 22.989], [5.532, 6.237, 22.993], [3.929, 8.031, 20.422], [9.206, 7.991, 20.36], [9.368, 0.992, 22.506], [1.397, 4.488, 22.704], [9.408, 9.74, 24.457], [9.406, 2.74, 24.458], [0.086, 4.455, 19.178], [9.41, 6.237, 24.464], [9.298, 1.49, 16.32], [0.242, 8.006, 18.894], [1.31, 9.765, 19.112], [9.114, 4.424, 20.471], [6.646, 4.489, 22.703], [5.418, 4.559, 19.027], [10.493, 2.559, 20.768], [3.275, 9.695, 15.93], [4.118, 0.987, 22.508], [6.969, 6.237, 24.522], [4.159, 9.738, 24.466], [2.747, 2.793, 20.689], [6.32, 2.631, 19.016], [8.113, 0.988, 24.09], [4.227, 7.366, 16.49], [4.159, 6.235, 24.462], [8.118, 7.987, 24.093], [1.402, 7.987, 22.703], [2.864, 4.485, 24.093], [6.966, 2.739, 24.52], [6.649, 7.986, 22.704], [5.528, 2.739, 22.992], [6.968, 9.736, 24.519], [8.938, 0.984, 20.407], [0.526, 2.995, 17.165], [5.53, 9.736, 22.994], [7.885, 2.781, 20.556], [7.818, 8.01, 18.823], [0.279, 2.738, 22.99], [5.401, 9.44, 17.247], [8.116, 4.488, 24.092], [1.393, 0.987, 22.702], [1.377, 2.853, 19.119], [0.281, 6.238, 22.993], [5.23, 2.738, 20.816], [6.536, 6.286, 19.1], [4.124, 7.993, 22.512], [4.156, 2.737, 24.461], [4.123, 4.91, 16.458], [8.094, 4.228, 18.525], [0.051, 2.922, 14.627], [4.302, 3.326, 16.315], [2.896, 6.175, 14.614], [7.256, 5.898, 17.016], [8.871, 7.837, 17.224], [3.139, 2.554, 16.83], [7.554, 0.988, 18.826], [9.69, 5.999, 17.422], [0.766, 10.324, 16.861], [4.0, 8.906, 16.951], [8.844, 3.961, 16.164], [3.21, 6.192, 16.04], [7.97, 9.714, 20.632], [7.96, 6.127, 20.501], [9.828, 0.241, 17.149], [4.352, 3.077, 14.728], [2.434, 0.808, 16.362], [2.683, 9.671, 20.634], [8.509, 5.061, 17.253], [10.074, 2.885, 16.005], [8.8, 9.687, 16.999], [5.649, 2.985, 16.921]]}, "structure_after_r2SCAN": {"cell_angstrom": [10.5, 10.5, 30.0], "elements": "O Si O Si O O O Si Si Si Si O O O O O O O Si O O O O O O O O Si Si O O O Si Si Si Si O O O O O Si O Si Si O O Si O O O Si Si Si O O Si O O O O O O O O O O Si Si O O Si O O O O Hf O Hf O Hf O O O O O O O Hf O O O O Hf O Hf Hf Hf Hf Hf O O O O O O O O Hf Hf O O O O O O O O Hf Hf O O Hf O Hf O O Hf O Hf O Hf O O Hf O Hf O Hf Hf O Hf O O O O O P O O Li O O O O P O P O O P O Li O P P O O", "tags": "111000110111011110001100110111010010110011110001111000000001000001000001122112111111121221121221221122221211112111222112122222222112112122121122111111111111111111111111", "positions_angstrom": [[8.361, 5.706, 12.256], [3.638, 2.454, 13.197], [8.777, 1.092, 10.116], [8.991, 2.382, 6.581], [5.299, 9.043, 7.48], [9.316, 6.219, 5.495], [2.435, 1.35, 13.383], [8.994, 0.933, 11.742], [4.609, 7.704, 8.063], [2.129, 4.799, 11.628], [6.363, 2.407, 11.829], [0.006, 1.519, 11.971], [9.418, 9.768, 7.842], [1.306, 5.654, 16.815], [7.163, 5.278, 9.98], [2.952, 6.225, 11.467], [4.397, 5.162, 9.662], [3.86, 3.095, 8.368], [1.38, 1.75, 6.94], [6.755, 5.609, 5.487], [3.013, 3.677, 12.342], [4.503, 7.702, 9.686], [10.026, 8.776, 5.494], [5.055, 3.831, 6.228], [6.444, 3.961, 12.227], [6.478, 2.36, 10.181], [8.08, 2.36, 7.935], [4.381, 6.418, 10.714], [9.861, 5.94, 11.655], [10.268, 7.42, 12.153], [10.437, 7.407, 7.692], [7.657, 1.586, 12.386], [5.292, 5.45, 6.161], [2.692, 6.386, 6.512], [2.832, 1.141, 9.491], [8.342, 5.941, 9.121], [5.66, 6.389, 11.708], [9.702, 5.777, 10.017], [0.071, 2.704, 6.853], [8.96, 0.892, 5.876], [2.043, 4.18, 10.046], [1.423, 0.799, 12.275], [0.585, 4.969, 12.056], [10.361, 8.922, 11.639], [9.948, 10.167, 6.344], [8.339, 5.241, 7.68], [8.464, 3.611, 5.662], [7.52, 1.551, 9.232], [9.075, 9.834, 12.04], [1.181, 9.699, 12.19], [4.91, 1.868, 12.306], [4.161, 2.634, 6.846], [5.199, 0.071, 7.995], [8.218, 5.172, 6.061], [0.951, 0.298, 6.342], [2.693, 2.35, 6.174], [10.4, 7.28, 6.062], [2.547, 5.174, 7.605], [3.906, 0.121, 8.973], [10.43, 8.809, 10.0], [8.208, 7.57, 8.961], [5.4, 6.366, 7.528], [3.919, 6.022, 5.478], [6.625, 0.3, 8.702], [1.715, 1.569, 8.503], [2.411, 1.113, 10.954], [4.995, 1.237, 6.869], [9.597, 8.398, 8.692], [3.162, 4.442, 8.933], [3.12, 7.67, 7.406], [1.366, 6.71, 5.66], [6.92, 5.352, 11.599], [9.296, 0.021, 18.456], [0.856, 9.047, 24.324], [0.857, 5.549, 24.329], [1.86, 5.814, 19.965], [3.097, 3.862, 20.186], [0.854, 2.047, 24.325], [5.652, 9.052, 18.874], [9.644, 5.623, 20.639], [2.958, 0.327, 20.221], [1.753, 3.726, 18.645], [1.485, 0.375, 18.667], [4.354, 5.57, 20.722], [4.282, 0.349, 18.747], [3.261, 3.8, 22.315], [2.292, 8.157, 18.004], [8.511, 3.805, 22.314], [2.007, 7.298, 23.9], [4.426, 9.084, 20.604], [-0.823, 9.095, 20.569], [8.514, 7.297, 22.316], [4.534, 7.174, 18.861], [2.003, 0.298, 23.898], [5.782, 0.3, 22.512], [0.356, 5.408, 18.649], [-0.579, 9.047, 22.795], [4.672, 5.549, 22.8], [3.114, 7.347, 20.236], [8.396, 7.311, 20.16], [8.508, 0.304, 22.312], [0.536, 3.8, 22.51], [8.547, 9.051, 24.263], [8.545, 2.052, 24.265], [-0.698, 3.774, 19.008], [8.549, 5.549, 24.271], [8.508, 0.835, 16.138], [-0.566, 7.332, 18.648], [0.51, 9.092, 18.87], [8.296, 3.736, 20.278], [5.786, 3.8, 22.509], [4.658, 3.875, 18.908], [9.651, 1.858, 20.58], [2.52, 9.154, 15.682], [3.257, 0.299, 22.315], [6.108, 5.549, 24.328], [3.298, 9.05, 24.273], [1.906, 2.096, 20.521], [5.55, 1.945, 18.892], [7.253, 0.3, 23.897], [3.427, 6.805, 16.183], [3.298, 5.547, 24.268], [7.257, 7.298, 23.899], [0.541, 7.298, 22.509], [2.004, 3.797, 23.899], [6.105, 2.051, 24.326], [5.788, 7.298, 22.511], [4.668, 2.05, 22.799], [6.107, 9.048, 24.326], [8.124, 0.27, 20.22], [-0.19, 2.306, 16.943], [4.669, 9.048, 22.8], [7.067, 2.088, 20.393], [7.026, 7.329, 18.602], [-0.582, 2.05, 22.796], [4.612, 8.811, 17.03], [7.255, 3.8, 23.898], [0.532, 0.298, 22.508], [0.548, 2.161, 18.999], [-0.58, 5.55, 22.799], [4.383, 2.048, 20.636], [5.721, 5.628, 18.886], [3.263, 7.305, 22.318], [3.295, 2.049, 24.267], [3.491, 4.386, 16.429], [7.368, 3.461, 18.306], [-0.702, 2.168, 14.424], [3.782, 2.84, 16.131], [2.231, 5.363, 14.44], [6.463, 5.134, 16.819], [8.277, 7.194, 17.139], [2.575, 2.003, 16.267], [6.762, 0.285, 18.641], [8.901, 5.294, 17.239], [-0.007, 9.686, 16.621], [3.202, 8.329, 16.706], [8.127, 3.292, 15.926], [2.498, 5.545, 15.874], [7.13, 9.012, 20.44], [7.136, 5.425, 20.272], [9.052, -0.432, 16.929], [4.244, 2.902, 14.595], [1.754, 0.282, 16.297], [1.848, 8.989, 20.392], [7.735, 4.338, 17.063], [9.328, 2.188, 15.812], [8.042, 9.005, 16.746], [5.027, 2.401, 16.859]]}, "run_times": ["melt and quench of 2 cells with the learned potential PET-MAD, 64 runs (168 atoms): 2,181 to 4,657 s each on 4 vCPUs (AMD EPYC, Intel Xeon).", "r²SCAN relaxation, 128 runs (168 atoms): 106 to 568 s each on 16 vCPUs (AMD EPYC, Intel Xeon).", "HSE06 single point, 4 runs (168 atoms): 390 to 736 s each on 16 vCPUs (AMD EPYC, Intel Xeon)."]}